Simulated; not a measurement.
{"formula": "Ca2NiIr4Ge3", "space_group": "P-4m2", "property": "magnetic ground state among collinear orders", "method": {"name": "r²SCAN", "program": "dft", "known_error": "On metals of V to Ni other than oxides and halides in our tests, it told rightly whether a magnet has a net moment or is an antiferromagnet in 82 of 96, made strong magnets' net moments 14% too large on average, and gave moments to 13 of 22 that have no magnetic order. Its competing phases and elements may have used any of our builds. Put on one zero, their energies agreed within 0.13 meV per atom in nine of ten, but about one magnetic run in fifty ended in another state."}, "notes": ["The moments are spins alone, and a site's is that within a sphere whose radius is about 0.4 of its atom's shortest bond.", "A label such as Ir3 counts that element's sites, in the structure's order.", "The values with spin–orbit coupling rest on a further run, with no atom moved and the spins started along c. All the others leave it out.", "Moments that are too large can reverse the polarisation's sign, as they do in iron.", "In our tests r²SCAN made most magnetic metals' net moments too large, a few by over half. A weak moment can be several times too large, and even a large one may not be real."], "caution": "Some of these results are doubtful; see the notes after them.", "values": {"magnetic_order": "ferromagnetic", "kind_of_order_is_decided_in_this_method": false, "net_moment_μB_per_formula_unit": 0.3, "magnetisation_T": 0.02, "site_moments_μB": {"Ni": 0.27, "Ir3": 0.04}, "spin_polarisation_at_fermi_level_percent": -14, "with_spin_orbit": {"sizes_of_spin_moments_μB": {"Ni": 0.43}, "net_spin_moment_μB_per_formula_unit": 0.5}, "without_it_on_the_same_k_points": {"sizes_of_spin_moments_μB": {"Ni": 0.4}, "net_spin_moment_μB_per_formula_unit": 0.46}, "list_of_orders": [{"order": "parallel spins", "energy_meV_per_magnetic_atom": 0}, {"order": "spins opposed in half of the Ni–Ni pairs at 4.15 Å", "energy_meV_per_magnetic_atom": 2.9}, {"order": "no moments", "energy_meV_per_magnetic_atom": 3.5}]}, "structure": {"cell": {"a": 4.148, "c": 10.151}, "sites": [["Ca", "2g", 0, 0.5, 0.2471], ["Ni", "1a", 0, 0, 0], ["Ir", "1c", 0.5, 0.5, 0.5], ["Ir", "1d", 0, 0, 0.5], ["Ir", "2g", 0, 0.5, 0.8708], ["Ge", "1b", 0.5, 0.5, 0], ["Ge", "2g", 0, 0.5, 0.6317]], "relaxed_in": "r²SCAN", "starting_structure": "a calculated one from the Alexandria database"}, "ground_state": {"method": "r²SCAN", "program": "dft", "energy_above_hull_meV_per_atom": 37}, "notes_on_the_results": {"notes": ["By their coarse meshes of k-points, the list's energies can be several meV off.", "The polarisation is averaged over about 0.1 eV, and is negative since it favours the minority spin.", "The magnetic order is undecided, since the lowest states are too close to rank with confidence. The values are for one of them. DFT often gives a metal weak moments that the real one lacks, so this one's may not be real.", "This is the lowest state found from eight collinear starts. The list's distances and energies, per Ni, are from rougher runs with fewer k-points, on the structure relaxed from parallel spins. With the full k-points, and relaxed only where that promised a gain, the best other state lies 1.8 meV per Ni higher.", "Its states at the Fermi level have no value with spin–orbit coupling, since the ground state and the further runs with it and without it don't all have the same net moment, which may or may not be the coupling's doing."]}}